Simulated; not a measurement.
{"formula": "Zn5TeSe4", "space_group": "R3m", "property": "piezoelectric response", "method": {"name": "r²SCAN, from the Berry phases and stresses of strained cells, the Born charges and the vibrations at Γ, at 0 K", "program": "dft", "known_error": "In our tests of r²SCAN on three crystals like wurtzite, d₃₃ was 2 to 20% from the measured one, and a soft crystal's coefficients, or those whose electrons' and atoms' parts largely cancel, can be much further off."}, "notes": ["The coefficients are the independent ones of one domain, in Voigt's notation, with x along a and y in the plane of a and b. e is for a held strain, and d for a free crystal.", "The values leave out spin–orbit coupling.", "The remaining notes are on the crystal's structure and ground state.", "With spin–orbit coupling a gap in r²SCAN is usually too narrow, so it needn't be nearer the real one than the gap without."], "caution": "Some of these results are doubtful; see the notes after them.", "values": {"largest_longitudinal_e_C_per_m2": 0.06, "largest_longitudinal_d_pC_per_N": 0.7, "largest_shear_d_pC_per_N": 1.1, "size_of_hydrostatic_d_pC_per_N": 0.4, "largest_longitudinal_g_mV_m_per_N": 7.5, "largest_thickness_coupling_k2_percent": 0.0, "largest_shear_thickness_coupling_k2_percent": 0.1, "largest_clamped_film_e31f_C_per_m2": 0.05, "largest_harvesting_figure_GPa": 0.0, "e_C_per_m2": {"e15": 0.02, "e22": 0.04, "e31": 0.04, "e33": 0.0}, "d_pC_per_N": {"d15": 0.5, "d22": 0.5, "d31": 0.3, "d33": -0.2}, "elastic_constants_GPa": {"C11": 107, "C12": 41.5, "C13": 35.3, "C33": 115, "C44": 24.9, "C14": -10.0}}, "structure": {"cell": {"a": 4.072, "c": 49.845}, "sites": [["Zn", "3a", 0, 0, 0], ["Zn", "3a", 0, 0, 0.1946], ["Zn", "3a", 0, 0, 0.398], ["Zn", "3a", 0, 0, 0.593], ["Zn", "3a", 0, 0, 0.7963], ["Te", "3a", 0, 0, 0.6459], ["Se", "3a", 0, 0, 0.049], ["Se", "3a", 0, 0, 0.2439], ["Se", "3a", 0, 0, 0.4473], ["Se", "3a", 0, 0, 0.8456]], "relaxed_in": "r²SCAN", "starting_structure": "a calculated one from the Alexandria database"}, "ground_state": {"method": "r²SCAN", "program": "dft", "energy_above_hull_meV_per_atom": 20, "magnetic_order": "none"}, "notes_on_the_results": {"notes": ["The longitudinal e is largest in size along (x, y, z) = (0.00, 0.91, 0.41), at +0.06 C/m². Of that, +0.78 comes from the electrons with the atoms held, and −0.72 from the atoms' shifts.", "A plate's most nearly longitudinal thickness vibration has a coupling k² of under 0.1%, however the plate is cut. A shear thickness vibration's k² is up to 0.1%, with the normal along a. Its motion is along (x, y, z) = (0.00, 0.82, −0.57), with an e of 0.04 C/m² in size and a stiffness at zero field of 39.4 GPa. The static permittivity along that normal is 9.9.", "In a film that its substrate holds in the plane, the transverse coefficient e₃₁,f, which is the charge on its faces for a stretch in the plane, is up to 0.05 C/m² in size, with the film's normal along (x, y, z) = (0.00, −0.83, 0.56). The harvesting figure e₃₁,f²/ε is under 0.1 GPa.", "In size, the largest longitudinal d is 0.7 pC/N, along (x, y, z) = (0.00, 0.94, 0.35). The largest voltage coefficient g of a plate with electrodes on its faces, which is d over the free crystal's permittivity, both along its normal, is 7.5 mV m/N, along (x, y, z) = (0.00, 0.94, 0.35). The largest shear coefficient of any cut is 1.1 pC/N in size, with the field along a, and the shear in a plane that contains the field. The hydrostatic coefficient, which is the polarisation that an equal pressure on all sides gives, is 0.4 pC/N in size. For a field along the polar axis, in whichever sense gives the larger result, the least of the three principal strain coefficients is −0.2 pC/N. That is no further from zero than its error of 0.8 pC/N, so its sign isn't settled.", "No total e here reaches 0.1 C/m², and two programs' values can differ by 0.02 C/m², so e and the figures that follow from it are rough.", "The remaining notes are on the crystal's structure and ground state.", "Without spin–orbit coupling, a narrow gap in r²SCAN of a compound of Sb, Te, Hg or Tl can be too wide as well as too narrow."]}, "run_times": {"this_property": ["r²SCAN DFPT Γ-point phonons, permittivity and Born charges with their ground state (10 atoms, 121 k-points, 289-point k-mesh for the density and further k-points of its own for the field's response): 2.3 min on 16 vCPUs (AMD EPYC).", "r²SCAN single point with Berry-phase polarisation, 5 runs (10 atoms, 11×11×11 k-mesh): 2.3 to 4.5 min each on 16 vCPUs (AMD EPYC), summing to 19 min.", "Together these used 5.7 vCPU-hours."]}}